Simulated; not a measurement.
{"formula": "AgVO3", "space_group": "Cm", "property": "surface energy and band edges", "of": {"face": "(6 0 -1)", "terminations": ["O, with O at 0.10 Å, 2 O at 0.25 Å, AgV2 (out of AgV3) at 0.59 Å, Ag (out of Ag2V) at 0.85 Å and O at 1.99 Å beneath it as cut", "O, with 3 O at 0.24 Å, AgV (out of Ag2V) at 0.49 Å, V (out of AgV3) at 0.64 Å, Ag at 0.85 Å and 2 O at 2.05 Å beneath it as cut"]}, "method": {"name": "r²SCAN on a slab, with HSE06 for the band edges that are marked so", "program": "dft", "known_error": "We haven't tested such a face's values against measurement."}, "notes": ["The cut isn't flat, but goes round some atoms.", "The slab's two sides differ, so its energy and stress are their means, and any pair of numbers is in the order of the terminations.", "The slab is bare and stoichiometric. A learned potential (PET-OMat) chose its cut and starting positions, from which r²SCAN relaxed it, with its middle held. A reconstruction may have been missed.", "The remaining notes are on the crystal's structure and ground state.", "r²SCAN puts Cu's and Ag's filled d levels too high, so such a compound's gap is typically 0.8 to 1.5 eV too narrow, and can close."], "structure": {"cell": {"a": 18.106, "b": 3.553, "c": 8.012, "beta": 104.64}, "sites": [["Ag", "2a", 0, 0, 0], ["Ag", "2a", 0.0988, 0, 0.7311], ["Ag", "2a", 0.2973, 0, 0.9079], ["Ag", "2a", 0.5508, 0, 0.3697], ["V", "2a", 0.2294, 0, 0.4303], ["V", "2a", 0.4205, 0, 0.6383], ["V", "2a", 0.6772, 0, 0.0944], ["V", "2a", 0.8719, 0, 0.3021], ["O", "2a", 0.1428, 0, 0.4645], ["O", "2a", 0.2005, 0, 0.1529], ["O", "2a", 0.2894, 0, 0.6247], ["O", "2a", 0.3601, 0, 0.3651], ["O", "2a", 0.4279, 0, 0.8517], ["O", "2a", 0.5129, 0, 0.6302], ["O", "2a", 0.5852, 0, 0.104], ["O", "2a", 0.6712, 0, 0.8814], ["O", "2a", 0.7389, 0, 0.3607], ["O", "2a", 0.8126, 0, 0.1024], ["O", "2a", 0.8989, 0, 0.575], ["O", "2a", 0.9587, 0, 0.27]], "relaxed_in": "r²SCAN", "starting_structure": "a calculated one from the Materials Project", "slab": {"atoms": 120, "thickness_A": 18.0, "surface_cell": {"a": 3.55, "b": 23.51, "gamma": 85.7}}}, "values": {"mean_surface_energy_J_per_m2": 0.45, "ionisation_energy_eV": null, "electron_affinity_eV": null, "mean_tensile_surface_stress_averaged_over_directions_N_per_m": 0.5, "outer_atoms_move_out_from_slab_middle_A": [{"O": 0.01}, {"O": -0.07}]}, "ground_state": {"method": "r²SCAN", "program": "dft", "energy_above_hull_meV_per_atom": 0, "magnetic_order": "none"}, "notes_on_the_results": {"notes": ["Once relaxed, the slab seems to have an electric field inside, which tilts its levels from one face to the other. So its levels are unreliable, and aren't given as values.", "The cut breaks 9.6 V–O (2.35 to 2.57 Å) and 8.4 Ag–O (2.24 to 2.52 Å) bonds per nm², besides 7.2 Ag–O (2.86 to 2.94 Å) contacts, for the two new faces together."]}, "run_times": {"this_property": ["The learned potential PET-OMat, first guess at the structure, which DFT may not use (20 atoms): 10 s on 4 vCPUs (Intel Xeon).", "The learned potential PET-OMat, screening and relaxations of candidate slabs, 5 runs: from 2.5 min (at most 128 atoms, 1 face) to 21 min (at most 128 atoms, 16 faces) on 16 vCPUs (AMD EPYC), summing to 36 min.", "r²SCAN single point, 24 runs: from 14 s (20 atoms, 84 k-points) to 7.7 min (100 atoms, 64 k-points, cell with vacuum) on 16 vCPUs (AMD EPYC), summing to 45 min.", "r²SCAN single point, 3 runs (20 atoms): from 25 s (54 k-points) to 34 s (72 k-points) on 4 vCPUs (AMD EPYC), summing to 87 s.", "r²SCAN relaxation in a fixed cell, 6 runs (cell with vacuum): from 58 s (120 atoms, 2 k-points, 8 steps) to 2.4 min (120 atoms, 7 k-points, 7 steps) on 16 vCPUs (AMD EPYC), summing to 9.4 min.", "r²SCAN single point with band energies, 3 runs (cell with vacuum): from 3.8 min (120 atoms, 9 k-points, bands at 20 k-points) to 9.4 min (180 atoms, 6 k-points, bands at 17 k-points) on 16 vCPUs (AMD EPYC), summing to 18 min.", "r²SCAN single point with band energies, 2 runs (20 atoms, bands at 1 k-point): 16 s (36 k-points) and 21 s (60 k-points) on 4 vCPUs (AMD EPYC).", "HSE06 single point with band energies (20 atoms, 60 k-points, bands at 4 k-points): 39 s on 16 vCPUs (AMD EPYC).", "HSE06 single point, 3 runs (cell with vacuum): from 2.5 min (80 atoms, 4 k-points) to 4.2 min (80 atoms, 5 k-points) on 16 vCPUs (AMD EPYC), summing to 10 min.", "Together these used 32 vCPU-hours.", "These runs were for 6 cuts of its faces together."]}}